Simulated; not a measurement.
{"formula": "Tl3I2Br", "space_group": "Immm", "property": "band gap", "method": {"name": "HSE06, without phonons or spin–orbit coupling, but for the values that name the coupling", "program": "dft", "known_error": "In our tests on ten halides of Tl or Pb, HSE06 without spin–orbit coupling missed the measured gap by 0.3 eV on average, either way."}, "notes": ["The change that spin–orbit coupling makes to the gap is from HSE06 made self-consistent with it.", "In our tests on five halides of Tl or Pb, HSE06's gap with the coupling was 0.4 to 1.0 eV narrower than the measured one.", "Coordinates of k are in the reciprocal axes of the conventional cell."], "values": {"band_gap_eV": 2.58, "gap_type": "direct", "valence_top_at": "zone-boundary point k = (0.5, 0.5, 0)", "conduction_bottom_at": "zone-boundary point k = (0.5, 0.5, 0)", "least_direct_gap_eV": 2.58, "band_gap_with_spin_orbit_eV": 2.25, "least_direct_gap_with_spin_orbit_eV": 2.25}, "structure": {"cell": {"a": 4.849, "b": 6.85, "c": 14.432}, "sites": [["Tl", "2a", 0, 0, 0], ["Tl", "4i", 0, 0, 0.3456], ["I", "4j", 0.5, 0, 0.172], ["Br", "2d", 0.5, 0, 0.5]], "relaxed_in": "r²SCAN+rVV10", "starting_structure": "a calculated one from the Alexandria database"}, "ground_state": {"method": "r²SCAN+rVV10", "program": "dft", "energy_above_hull_meV_per_atom": 30, "band_gap_eV": 2.21, "band_gap_with_spin_orbit_eV": 1.9, "magnetic_order": "none"}, "notes_on_the_results": {"notes": ["The conduction bands are as low at the zone-boundary point k = (0, 0.5, 0.5), to within 0.01 eV."]}, "run_times": {"this_property": ["HSE06 single point with band energies, 2 runs (6 atoms): 12 s (16 k-points, bands at 1 k-point) and 19 s (48 k-points, bands at 4 k-points) on 16 vCPUs (Intel Xeon).", "HSE06+SOC single point with band energies (6 atoms, 16 k-points, bands at 1 k-point): 53 s on 16 vCPUs (Intel Xeon).", "Together these used 22 vCPU-minutes."]}}